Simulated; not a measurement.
{"formula": "Li3PO4", "space_group": "Pmn2_1", "property": "point defect", "of": {"defect": "Pm on Li's site", "site": ["Li", "2a", 0, 0.1581, 0]}, "method": {"name": "r²SCAN supercell at one k-point, searched from several starting structures in PBEsol, corrected for its size, and set against HSE06's band edges, with the 4f electrons of Pm held in the core, as many as Pm³⁺ has", "program": "VASP 6.6.1, with our DFT code for the band edges and the permittivity, and pydefect 0.10.1 for the correction", "known_error": "This sort of defect wasn't checked systematically, but donors' levels deeper than 0.1 eV were 0.4 eV from measured ones on average, and anion vacancies' 0.6 eV; any level at which the 4f shell of Pm gains or loses an electron is missing, and so is any charge that needs one; formation energies were 0.5 eV off for Schottky and Frenkel pairs, nearly all in halides, and a like calculation of neutral oxygen vacancies was 0.8 eV off."}, "notes": ["The 4f electrons of Pm are held in the core, so any band edge, level or trapping that they would bring is left out.", "The remaining notes are on the crystal's structure and ground state.", "The gap in r²SCAN is typically 20 to 30% too narrow, by our tests."], "caution": "Some of these results are doubtful; see the notes after them.", "values": {"host_band_gap_eV": 8.01, "stable_charges": [2, 0, -2], "further_charges_may_be_stable": true, "transition_levels": [{"charges": "+2/0", "above_valence_band_eV": 5.2, "below_conduction_band_eV": 2.82}, {"charges": "0/-2", "above_valence_band_eV": 7.27, "below_conduction_band_eV": 0.74}], "formation_energy_with_fermi_level_at_valence_band_top_eV": {"+2": -5.39, "+1": 0.07, "0": 5.0, "-1": 12.32, "-2": 19.53, "-3": 27.82}, "formation_energy_with_fermi_level_in_mid_gap_eV": 2.62, "growth_for_these_energies": {"favours_the_defect": "most", "chemical_potentials_from_elements_at_0_K_eV": {"Pm": -3.1, "Li": -1.32}, "in_equilibrium_with": ["solid Pm₂O₃ from the Materials Project", "solid PmP (structure by analogy)", "solid Pm₃O₃(PO₄) (structure by analogy)"]}, "capture_of_a_carrier": {"charge_before": 0, "captures": "hole", "zero_phonon_line_eV": 4.92, "relaxation_energy_eV": 2.48, "mean_phonon_energy_meV": 51, "huang_rhys_factor": null, "classical_barrier_to_nonradiative_capture_eV": 0.6, "emission_peak_if_radiative_eV": 2.45, "emission_width_at_300_K_eV": 0.96}}, "structure": {"cell": {"a": 6.086, "b": 5.213, "c": 4.83}, "sites": [["Li", "2a", 0, 0.1581, 0], ["Li", "4b", 0.2473, 0.3272, 0.5009], ["P", "2a", 0, 0.8254, 0.509], ["O", "2a", 0, 0.1065, 0.4072], ["O", "2a", 0, 0.8198, 0.8285], ["O", "4b", 0.2082, 0.6865, 0.4026]], "relaxed_in": "r²SCAN", "starting_structure": "a measured one from the Crystallography Open Database"}, "ground_state": {"method": "r²SCAN", "program": "our DFT code", "energy_above_hull_meV_per_atom": 0, "magnetic_order": "none"}, "notes_on_the_results": {"notes": ["Charges from +2 to −4 were calculated, in a supercell of 128 atoms whose images lie 11.4 Å apart. There, at one mean-value k-point, away from Γ, VASP relaxed 29 defect structures with PBEsol, and then, with r²SCAN, the best at each charge that the defect held. A relaxation stops, often at its first step in the second functional, once it is predicted to gain under 4 meV more in the first or 8 meV in the second, and that gain is counted. One that runs out of steps may have up to 50 meV left. The size correction (after Kumagai and Oba) uses a static permittivity of 5.0 to 5.7 by axis. Of two sites it is on the one that is lowest at a charge of +2, by 0.79 eV in PBEsol. Its other charges were started only there, and on another site its levels may differ.", "Aligned by the mean electrostatic potential, HSE06's valence-band top lies 0.87 eV below r²SCAN's, and its conduction-band bottom 0.32 eV above r²SCAN's, whose gap is 6.82 eV with the supercell's settings. Unless it is said below, a deep level stays put while those edges move, so its depth changes by that edge's shift.", "The level (+2/0) takes more than one electron at once (negative U), and there the charge +1 lies 0.27 eV higher. The level (0/−2) takes more than one electron at once, but there the charge −1 lies 0.06 eV higher, so near that a negative U isn't shown.", "At a charge of +2, it has 5 O at 2.23 to 2.65 Å, where Li had 4 O at 1.95 to 2.01 Å, and lies 0.7 Å off the site. At a charge of 0, it has 4 O at 2.05 to 2.49 Å, where Li had 4 O at 1.95 to 2.01 Å, and lies 0.6 Å off the site, and one O atom has moved 1.2 Å off its site. At a charge of −2, it has 3 O at 2.16 to 2.45 Å and 1 Li at 2.56 Å, where Li had 4 O at 1.95 to 2.01 Å (of which 2 O are now 2.66 Å away), and lies 1.2 Å off the site, and 2 O atoms have moved 1.2 to 1.5 Å off their sites.", "At a charge of 0 the defect can capture a hole from the valence-band top, which frees 4.92 eV. The atoms then move, by 8.8 amu^½ Å in mass-weighted distance, and give 2.48 eV to phonons, so the emission peaks at 2.45 eV. Of that relaxation, 0.36 eV is the correction for the cell's size, mostly for the ions' polarisation beyond it. The motion and its forces are only those within the cell. By the forces that set off that motion, the phonons' mean energy is 51 meV, and so the Huang–Rhys factor is 48. That makes the band 0.84 eV wide at half its height in the cold, and 0.96 eV at 300 K. The two states' parabolas cross 0.60 eV up, which is the classical barrier to capture without light. Any error in HSE06's gap passes into these energies. This capture is at the level (+1/0), 4.92 eV above the valence-band top and 3.09 eV below the conduction-band bottom. That isn't among the levels above, since the state at a charge of +1 misses being stable by 0.27 eV where it comes nearest. In that state, with one unpaired electron and 85% of the atoms' spin on one Pm, it has 5 O at 2.29 to 2.72 Å, where Li had 5 O at 1.95 to 2.88 Å. Stiff modes rule the phonons' mean energy, and far softer ones the atoms' motion, so that Huang–Rhys factor can't be trusted. This isn't the light of a transition within Pm's own d or f shells, which wasn't calculated. The hole is taken from its band's edge, though by this method it first traps itself in this crystal, by 0.95 eV, which would lower the zero-phonon line by as much. In our tests in GaN, this method's emission peaks were 0.15 to 0.9 eV too low.", "With the Fermi level at the valence-band top, the formation energy is 36.63 eV at a charge of −4. By these runs that charge is never stable, and in a larger cell the defect may not keep it.", "O₂ is taken as no richer than at 1000 K and 1 bar, and all else is at 0 K. With the Fermi level less than 2.70 eV above the valence-band top its energy is below zero, so it would form until it had pushed the Fermi level back.", "The size correction reaches 2.1 eV, so the energy at a charge of +2 and −3 is less sure. Only the nearest neighbours are listed, so longer bonds may be left out. HSE06 often makes so wide a gap too narrow, by a few tenths of an eV or, in the widest, by over 2 eV, so levels may lie further from one edge or both than is given, and one just inside the true gap may be missed. The edges' error also passes into the formation energies of charged states, and of those with a shallow or localised carrier."]}, "run_times": {"this_property": ["Our DFT code, r²SCAN single point (16 atoms, 72 k-points): 5 s on 4 vCPUs (AMD EPYC 9R45).", "Our DFT code, HSE06 single point with band energies (16 atoms, 36 k-points, bands at 4 k-points): 35 s on 16 vCPUs (AMD EPYC).", "Our DFT code, r²SCAN single point with band energies (16 atoms, 108 k-points, bands at 4 k-points): 9 s on 4 vCPUs (AMD EPYC).", "Our DFT code, r²SCAN DFPT Γ-point phonons, permittivity and Born charges with their ground state (16 atoms, 72 k-points, further k-points of its own for the field's response): 23 s on 16 vCPUs (AMD EPYC).", "pydefect, finite-size charge corrections, 32 runs: 2 to 3 s each on 4 vCPUs, summing to 75 s.", "Its runs, timed or not, include those on the perfect crystal, and any on an element, but not those behind its hull of competing phases."]}}